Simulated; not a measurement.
{"formula": "Ba2Mn2TiSi2O9(PO4)", "space_group": "P-1", "property": "magnetic ground state among collinear orders", "method": {"name": "r²SCAN+U (U = 1.7 eV on Mn and 1.4 eV on Ti)", "program": "dft", "known_error": "On oxides and halides with a U in our tests, it told rightly whether a magnet has a net moment or is an antiferromagnet in 158 of 184, missed measured ordered moments by 0.3 μB on average, and gave an order to 10 of 11 that really have none. Its competing phases and elements may have used any of our builds. Put on one zero, their energies agreed within 0.13 meV per atom in nine of ten, but about one magnetic run in fifty ended in another state."}, "notes": ["The moments are spins alone, and a site's is that within a sphere whose radius is about 0.4 of its atom's shortest bond.", "A label such as Mn1 counts that element's sites, in the structure's order.", "In our tests on oxides, the gap in r²SCAN with a U missed measured ones by 0.5 eV on average, and was about as often too wide as too narrow."], "caution": "Some of these results are doubtful; see the notes after them.", "structure": {"cell": {"a": 5.415, "b": 7.042, "c": 14.727, "alpha": 84.31, "beta": 88.05, "gamma": 89.78}, "sites": [["Ba", "2i", 0.2359, 0.3466, 0.6627], ["Ba", "2i", 0.2603, 0.1744, 0.3994], ["Mn", "1a", 0, 0, 0], ["Mn", "1c", 0, 0.5, 0], ["Mn", "2i", 0.4835, 0.2479, 0.9976], ["Ti", "2i", 0.2256, 0.798, 0.7975], ["Si", "2i", 0.2786, 0.4886, 0.1851], ["Si", "2i", 0.2809, 0.9309, 0.1889], ["P", "2i", 0.2509, 0.7198, 0.4782], ["O", "2i", 0.0241, 0.836, 0.4441], ["O", "2i", 0.0223, 0.392, 0.2232], ["O", "2i", 0.0266, 0.0118, 0.2299], ["O", "2i", 0.1313, 0.2592, 0.9571], ["O", "2i", 0.2232, 0.7796, 0.9172], ["O", "2i", 0.24, 0.6999, 0.5842], ["O", "2i", 0.2555, 0.5286, 0.4371], ["O", "2i", 0.281, 0.7021, 0.2177], ["O", "2i", 0.3011, 0.5027, 0.0722], ["O", "2i", 0.2999, 0.9693, 0.0759], ["O", "2i", 0.4752, 0.9914, 0.7671], ["O", "2i", 0.4803, 0.6141, 0.7719], ["O", "2i", 0.4844, 0.8349, 0.445]], "relaxed_in": "r²SCAN+U (U = 1.7 eV on Mn and 1.4 eV on Ti)", "starting_structure": "a calculated one from the Materials Project"}, "values": {"magnetic_order": "ferromagnetic", "kind_of_order_is_decided_in_this_method": false, "net_moment_μB_per_formula_unit": 9.0, "magnetisation_T": 0.38, "site_moments_μB": {"Mn1": 3.6, "Mn2": 3.57, "Mn3": 4.06, "Ti": 0.04, "O4": -0.08, "O5": 0.05}, "list_of_orders": [{"order": "parallel spins", "energy_meV_per_magnetic_atom": 0}, {"order": "spins opposed in none of the Mn1–Mn3 pairs at 3.15 Å, none at 3.29 Å, none of the Mn3–Mn3 pairs at 3.49 Å and all of the Mn1–Mn1 pairs at 14.73 Å", "energy_meV_per_magnetic_atom": 0.0}, {"order": "spins opposed in none of the Mn1–Mn3 pairs at 3.15 Å, all at 3.29 Å, all of the Mn3–Mn3 pairs at 3.49 Å and none of the Mn1–Mn1 pairs at 14.73 Å", "energy_meV_per_magnetic_atom": 7.5}, {"order": "spins opposed in all of the Mn1–Mn3 pairs at 3.15 Å, none at 3.29 Å, all of the Mn3–Mn3 pairs at 3.49 Å and all of the Mn1–Mn1 pairs at 14.73 Å", "energy_meV_per_magnetic_atom": 28}]}, "ground_state": {"method": "r²SCAN+U", "program": "dft", "energy_above_hull_meV_per_atom": 30}, "notes_on_the_results": {"notes": ["By their coarse meshes of k-points, the list's energies can be several meV off.", "The magnetic order is undecided, since the lowest states are too close to rank with confidence. One of them has opposed spins and no net moment, and the values are for another.", "This is the lowest state found from 19 collinear starts. The list's distances and energies, per Mn, are from rougher runs with fewer k-points, on the structure relaxed from parallel spins. With the full k-points, and relaxed only where that promised a gain, the best other state lies within 0.1 meV per Mn of it. The list leaves out further states, from +7.5 up.", "The electrons with a U may settle in several states, and this is the lowest that a search found in this cell."]}}